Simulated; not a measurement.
{"formula": "Sc4SiPSe2", "space_group": "P2/m", "property": "Bader charges", "method": {"name": "r²SCAN, with Bader's analysis of the density", "program": "our DFT code", "known_error": "In our tests on over 100 crystals, our DFT code's and VASP's mean charges of an element differed by 0.01 e in the median, and by about 0.3 e at most, in perchlorates, where our DFT code's match a calculation with all the electrons."}, "notes": ["A Bader charge is not an oxidation state: in a salt it's usually smaller, and in an alloy it also counts how the atoms share the space.", "Our own script averages the atoms' charges, and gives any maximum of the density on a bond between two like atoms of a non-metal or metalloid to those atoms.", "Electrons between the atoms, as in an electride, count as an atom's unless the density has a maximum there."], "values": {"mean_charges_e": {"Sc": 1.65, "Si": -1.9, "P": -1.86, "Se": -1.41}, "mean_basin_volumes_Å3": {"Sc": 11.2, "Si": 29.3, "P": 28.1, "Se": 29.4}}, "structure": {"cell": {"a": 6.638, "b": 3.826, "c": 6.71, "beta": 109.19}, "sites": [["Sc", "2m", 0.2572, 0, 0.7707], ["Sc", "2n", 0.2452, 0.5, 0.2333], ["Si", "1a", 0, 0, 0], ["P", "1e", 0.5, 0.5, 0], ["Se", "1f", 0, 0.5, 0.5], ["Se", "1g", 0.5, 0, 0.5]], "relaxed_in": "r²SCAN", "starting_structure": "a calculated one from the Alexandria database"}, "ground_state": {"method": "r²SCAN", "program": "our DFT code", "energy_above_hull_meV_per_atom": 22, "magnetic_order": "none"}, "run_times": {"this_property": ["Our DFT code, r²SCAN single point with Bader charges (8 atoms, 560 k-points): 13 s on 16 vCPUs (AMD EPYC)."]}}